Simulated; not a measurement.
{"formula": "Ca3Ir4Ge4", "space_group": "I-43m", "property": "electric field gradients and quadrupole couplings", "method": {"name": "r²SCAN", "program": "dft", "known_error": "These runs use's own PAW data, which differ from the ground state's."}, "notes": ["The gradients are for atoms at rest. Vzz is the tensor's principal value of largest size. A coupling is the size of eQVzz/h, for the isotope's tabulated quadrupole moment Q (Stone, IAEA, INDC(NDS)-0833, 2021).", "Spin–orbit coupling is left out, which can move the gradients at and beside Ir. In our tests it moved some heavy elements' by next to nothing, and Bi's in Bi₂Se₃ by over half."], "caution": "Some of these results are doubtful; see the notes after them.", "values": {"sites": {"Ca": {"Vzz_1e21_V_per_m2": -6.5, "asymmetry": 0.0, "isotope": "43Ca", "quadrupole_coupling_size_MHz": 6.41, "highest_NQR_line_MHz": 1.37}, "Ir": {"Vzz_1e21_V_per_m2": -6.58, "asymmetry": 0.0, "Vzz_axis": "along ⟨111⟩ (towards a neighbouring Ge)", "isotope": "191Ir", "quadrupole_coupling_size_MHz": 130, "highest_NQR_line_MHz": 64.9}, "Ge": {"Vzz_1e21_V_per_m2": -14.0, "asymmetry": 0.0, "isotope": "73Ge", "quadrupole_coupling_size_MHz": 66.5, "highest_NQR_line_MHz": 11.1}}}, "structure": {"cell": {"a": 7.583}, "sites": [["Ca", "6b", 0, 0.5, 0.5], ["Ir", "8c", 0.1346, 0.1346, 0.1346], ["Ge", "8c", 0.3132, 0.3132, 0.3132]], "relaxed_in": "r²SCAN", "starting_structure": "a calculated one from the Materials Project"}, "ground_state": {"method": "r²SCAN", "program": "dft", "energy_above_hull_meV_per_atom": 0, "magnetic_order": "none"}, "notes_on_the_results": {"notes": ["Among the atoms of Ir, Vzz lies along 4 different directions.", "By Löwdin's projections in the DFT code, Ir's d orbitals hold 8.13 electrons, and dxy + dx²−y² − (dxz + dyz)/2 − dz² is +0.06, with z along the axis of Vzz. These counts move charge from anions to cations, so they compare only between sites with like neighbours, and to about 0.03 electron. A positive imbalance makes Vzz more positive, but uneven p orbitals, which aren't counted, often outweigh it.", "The gradient at Ir is less sure than the known error says.", "At Ca and Ge, a coarser mesh of k-points may change the gradient by up to a quarter, or by 0.04 × 10²¹ V/m² where it is small."]}, "run_times": {"this_property": ["r²SCAN single point with electric field gradients (11 atoms, 10×10×10 k-mesh): 64 s on 4 vCPUs (Intel Xeon).", "r²SCAN single point with electric field gradients on a coarser k-mesh as a check (11 atoms, 8×8×8 k-mesh): 31 s on 4 vCPUs (Intel Xeon).", "r²SCAN single point (11 atoms, 8×8×8 k-mesh): 24 s on 4 vCPUs (AMD EPYC).", "Together these used 7.9 vCPU-minutes."]}}